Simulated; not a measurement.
{"formula": "YRh4Zn3", "space_group": "P4/mmm", "property": "electric field gradients and quadrupole couplings", "method": {"name": "r²SCAN", "program": "dft", "known_error": "In our tests on 74 crystals, 83 quadrupole couplings of various elements lay typically 10% from the measured ones, and within 25% four times in five, though small ones can be far off."}, "notes": ["The gradients are for atoms at rest. Vzz is the tensor's principal value of largest size. A coupling is the size of eQVzz/h, for the isotope's tabulated quadrupole moment Q (Stone, IAEA, INDC(NDS)-0833, 2021). A site's number counts its element's sites in the structure's order."], "caution": "Some of these results are doubtful; see the notes after them.", "values": {"sites": {"Y": {"Vzz_1e21_V_per_m2": 0.46, "asymmetry": 0.0}, "Rh": {"Vzz_1e21_V_per_m2": -2.4, "asymmetry": 0.56}, "Zn1": {"Vzz_1e21_V_per_m2": 0.03}, "Zn2": {"Vzz_1e21_V_per_m2": 0.09, "asymmetry": 0.0, "Vzz_axis": "along c", "isotope": "67Zn", "quadrupole_coupling_size_MHz": 0.268, "highest_NQR_line_MHz": 0.08}, "Zn3": {"Vzz_1e21_V_per_m2": 0.46, "asymmetry": 0.0, "Vzz_axis": "along c", "isotope": "67Zn", "quadrupole_coupling_size_MHz": 1.35, "highest_NQR_line_MHz": 0.404}}}, "structure": {"cell": {"a": 4.35, "c": 6.271}, "sites": [["Y", "1a", 0, 0, 0], ["Rh", "4i", 0, 0.5, 0.2727], ["Zn", "1b", 0, 0, 0.5], ["Zn", "1c", 0.5, 0.5, 0], ["Zn", "1d", 0.5, 0.5, 0.5]], "relaxed_in": "r²SCAN", "starting_structure": "a calculated one from the Alexandria database"}, "ground_state": {"method": "r²SCAN", "program": "dft", "energy_above_hull_meV_per_atom": 26, "magnetic_order": "none"}, "notes_on_the_results": {"notes": ["At Zn1, a coarser mesh of k-points changes the gradient by 96%.", "At Zn3, a coarser mesh of k-points changes the gradient by 6%.", "At Y and Rh, a coarser mesh of k-points may change the gradient by up to a quarter, or by 0.04 × 10²¹ V/m² where it is small.", "At Zn1 the asymmetry comes out as 0.00, with Vzz along c, and 67Zn's coupling and highest NQR line as 0.098 and 0.029 MHz. Only Vzz is given as a value, and it shows only that the gradient is near zero, since in a metal so small a one may be mostly the k-mesh's noise."]}, "run_times": {"this_property": ["r²SCAN single point with electric field gradients (8 atoms, 3,388 k-points): 19 s on 16 vCPUs (Intel Xeon).", "r²SCAN single point with electric field gradients (8 atoms, 1,620 k-points): 27 s on 4 vCPUs (Intel Xeon).", "Together these used 6.9 vCPU-minutes."]}}